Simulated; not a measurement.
{"formula": "C12H12CuN2O7S", "space_group": "P-1", "property": "effective masses", "method": {"name": "r²SCAN+rVV10 without spin–orbit coupling or phonons, as the bare bands' conductivity masses, averaged over each edge's carriers at 300 K", "program": "The DFT code and BoltzTraP2 26.3.1"}, "notes": ["A carrier's mass is the harmonic mean over directions.", "The distance to the next band is the least at one k-point, among the states within 0.1 eV of the edge.", "The moments are held in their order, which a real crystal may have lost at 300 K. Another order, even of nearly the same energy, can halve or double a heavy mass.", "Values are capped at 50 mₑ. A heavier mass is only rough, and the interpolation's noise can make it far too light.", "Coordinates of k are in the reciprocal axes of the conventional cell.", "The remaining notes are on the crystal's structure and ground state.", "r²SCAN binds monovalent Cu in oxides too weakly against divalent Cu and the metal, by about 0.1 eV for each Cu atom in our test against measurement. So it makes Cu₂O unstable against CuO and Cu, though the real one is stable.", "Without a U, the gap in r²SCAN+rVV10 of a compound with moments on an open d shell can be several times too narrow.", "r²SCAN+rVV10 can choose the wrong magnetic order, or give one to a crystal that really has none."], "caution": "Some of these results are doubtful; see the notes after them.", "values": {"electron_mass_mₑ": 49, "electron_masses_by_direction_mₑ": {"at 4° from [1−10]": 18, "along [110]": "over 50", "normal to the ab plane": "over 50"}, "electron_density_of_states_mass_mₑ": 16, "effective_density_of_conduction_states_at_300_K_per_cm3": 1.5e+21, "conduction_bottom_at": "zone-boundary point k = (0.5, 0.5, 0)", "distance_to_the_next_conduction_band_of_its_spin_eV": 1.11, "hole_mass_mₑ": 5.1, "hole_masses_by_direction_mₑ": {"along b": 1.7, "at 13° from the normal to the bc plane": "over 50", "at 3° from the normal to the ab plane": "over 50"}, "hole_density_of_states_mass_mₑ": 8.0, "effective_density_of_valence_states_at_300_K_per_cm3": 5.7e+20, "valence_top_at": "zone-boundary point k = (0, 0.5, 0.5)", "distance_to_the_next_valence_band_of_its_spin_eV": 0.06}, "structure": {"cell": {"a": 7.649, "b": 7.968, "c": 11.909, "alpha": 84.67, "beta": 78.33, "gamma": 68.58}, "sites": [["N", "2i", 0.006, 0.2103, 0.0274], ["N", "2i", 0.1712, 0.0642, 0.172], ["H", "2i", 0.031, 0.8207, 0.501], ["H", "2i", 0.0519, 0.0474, 0.2195], ["H", "2i", 0.109, 0.8266, 0.9309], ["H", "2i", 0.086, 0.3094, 0.4942], ["H", "2i", 0.1467, 0.6685, 0.1003], ["H", "2i", 0.0939, 0.6801, 0.3113], ["H", "2i", 0.118, 0.4265, 0.7855], ["H", "2i", 0.2841, 0.0419, 0.2114], ["H", "2i", 0.2312, 0.642, 0.6539], ["H", "2i", 0.2603, 0.369, 0.24], ["H", "2i", 0.4183, 0.3452, 0.8666], ["H", "2i", 0.4478, 0.1724, 0.0495], ["Cu", "2i", 0.3167, 0.0152, 0.4662], ["C", "2i", 0.0119, 0.6968, 0.073], ["C", "2i", 0.1326, 0.3546, 0.8667], ["C", "2i", 0.1655, 0.1602, 0.0738], ["C", "2i", 0.2434, 0.6086, 0.3154], ["C", "2i", 0.3004, 0.3071, 0.9127], ["C", "2i", 0.3182, 0.2115, 0.0144], ["C", "2i", 0.3339, 0.6952, 0.3706], ["C", "2i", 0.3364, 0.4362, 0.2758], ["C", "2i", 0.3545, 0.3225, 0.5698], ["C", "2i", 0.3778, 0.571, 0.665], ["C", "2i", 0.47, 0.3952, 0.6236], ["C", "2i", 0.4726, 0.6554, 0.7132], ["O", "2i", 0.0785, 0.2088, 0.4543], ["O", "2i", 0.1833, 0.4101, 0.5707], ["O", "2i", 0.2008, 0.9634, 0.6941], ["O", "2i", 0.225, 0.8516, 0.416], ["O", "2i", 0.2947, 0.8784, 0.881], ["O", "2i", 0.4376, 0.1657, 0.5206], ["O", "2i", 0.4922, 0.0374, 0.2726], ["S", "2i", 0.3599, 0.8818, 0.7557]], "relaxed_in": "r²SCAN+rVV10", "starting_structure": "a measured one from the Crystallography Open Database"}, "ground_state": {"method": "r²SCAN+rVV10", "program": "dft", "energy_above_hull_meV_per_atom": 204, "magnetic_order": "antiferromagnetic"}, "notes_on_the_results": {"notes": ["Electrons, whose edge lies at the zone-boundary point k = (0.5, 0.5, 0): 18.1 mₑ at 4° from [1−10], 160 along [110] and over 100000 normal to the ab plane, with a harmonic mean of 48.6. Their density-of-states mass, with all bands and valleys, is 15.5 mₑ. At the edge's own wavevector, the next band of its spin lies 1.22 eV higher. Among the states within 0.1 eV of the edge, that vertical distance falls to about 1.11 eV.", "Holes, whose edge lies at the zone-boundary point k = (0, 0.5, 0.5): 1.72 mₑ along b, 150 at 13° from the normal to the bc plane and 940 at 3° from the normal to the ab plane, with a harmonic mean of 5.08. Their density-of-states mass, with all bands and valleys, is 8.01 mₑ. At the edge's own wavevector, the next band of its spin lies 0.17 eV lower. Among the states within 0.1 eV of the edge, that vertical distance falls to about 0.06 eV.", "HSE06 puts the conduction bottom at zone-boundary point k = (0, 0, 0.5), so the electrons' masses may differ from these.", "HSE06 puts the valence top at zone-boundary point k = (0.5, 0.5, 0.5), so the holes' masses may differ from these.", "The gap of these bands, 1.76 eV, is well under HSE06's, 3.50, but HSE06 can overstate the gaps of such compounds, so either may be the nearer."], "on_the_method": {"known_error": "We have no test on magnets or on bands as narrow as its electrons' and holes', whose masses depend strongly on the functional, and whose real carriers often hop as small polarons."}}, "run_times": {"this_property": ["r²SCAN+rVV10 single point with band energies, 5 runs (70 atoms, 75 k-points, spin-polarised): from 1.7 min (bands at 2 k-points) to 7.2 min (bands at 320 k-points) on 16 vCPUs (AMD EPYC), summing to 25 min.", "BoltzTraP2, band interpolation and Boltzmann transport (70 atoms, 12 bands, 306 irreducible k-points): 5 s on 4 vCPUs (AMD EPYC).", "Together these used 6.7 vCPU-hours."]}}